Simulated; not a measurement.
{"formula": "Zr5In2Si2", "space_group": "Cmce", "property": "Bader charges", "method": {"name": "r²SCAN, with Bader's analysis of the density", "program": "our DFT code", "known_error": "In our tests on over 100 crystals, our DFT code's and VASP's mean charges of an element differed by 0.01 e in the median, and by about 0.3 e at most, in perchlorates, where our DFT code's match a calculation with all the electrons."}, "notes": ["Sites are numbered by element in the order of the structure's list, and are given only where an element's atoms differ by 0.05 e or more.", "A Bader charge is not an oxidation state: in a salt it's usually smaller, and in an alloy it also counts how the atoms share the space.", "Our own script averages the atoms' charges, and gives any maximum of the density on a bond between two like atoms of a non-metal or metalloid to those atoms.", "Electrons between the atoms, as in an electride, count as an atom's unless the density has a maximum there."], "values": {"mean_charges_e": {"Zr": 1.19, "In": -1.21, "Si": -1.77}, "charges_of_unlike_sites_e": {"Zr1": 0.97, "Zr2": 1.25}, "mean_basin_volumes_Å3": {"Zr": 16.6, "In": 30.0, "Si": 22.4}}, "structure": {"cell": {"a": 14.526, "b": 7.217, "c": 7.17}, "sites": [["Zr", "4a", 0, 0, 0], ["Zr", "16g", 0.1201, 0.1819, 0.3209], ["In", "8d", 0.2205, 0, 0], ["Si", "8f", 0, 0.1196, 0.6213]], "relaxed_in": "r²SCAN", "starting_structure": "a calculated one from the Alexandria database"}, "ground_state": {"method": "r²SCAN", "program": "our DFT code", "energy_above_hull_meV_per_atom": 65, "magnetic_order": "none"}, "run_times": {"this_property": ["Our DFT code, r²SCAN single point with Bader charges (18 atoms, 256 k-points): 19 s on 16 vCPUs (AMD EPYC)."]}}